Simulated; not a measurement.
{"formula": "Ba2MnPd4As3", "space_group": "P-4m2", "property": "altermagnetism and spin splitting", "method": {"name": "r²SCAN", "program": "dft", "known_error": "Its classing of a given order agreed with a second analysis for all 137 antiferromagnets in our tests, so it is as sure as the calculated order and structure."}, "notes": ["In the calculated order, spins are opposed in all of the Mn–Mn pairs at 4.49 Å and in none at 6.35 Å. The real crystal's pattern can be another.", "The remaining notes are on the crystal's structure and ground state.", "r²SCAN can give a metal moments that are too large, or that the real one lacks, and can choose the wrong order."], "values": {"is_altermagnet": false, "largest_spin_moment_within_a_sphere_μB": 4.18}, "structure": {"cell": {"a": 4.492, "c": 10.441}, "sites": [["Ba", "2g", 0, 0.5, 0.2552], ["Mn", "1a", 0, 0, 0], ["Pd", "1c", 0.5, 0.5, 0.5], ["Pd", "1d", 0, 0, 0.5], ["Pd", "2g", 0, 0.5, 0.8763], ["As", "1b", 0.5, 0.5, 0], ["As", "2g", 0, 0.5, 0.6241]], "relaxed_in": "r²SCAN", "starting_structure": "a calculated one from the Alexandria database"}, "ground_state": {"method": "r²SCAN", "program": "dft", "energy_above_hull_meV_per_atom": 92, "magnetic_order": "antiferromagnetic"}, "notes_on_the_results": {"notes": ["It isn't an altermagnet, since a translation takes one spin's atoms to the other's, which makes the two spins' bands the same at every k-point. None of the orders that were searched is one."]}}